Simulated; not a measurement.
{"formula": "VO(H2PO4)2", "space_group": "P4/ncc", "property": "magnetic ground state among collinear orders", "method": {"name": "r²SCAN+U (U = 1 eV on V)", "program": "dft", "known_error": "On oxides and halides with a U in our tests, it told rightly whether a magnet has a net moment or is an antiferromagnet in 158 of 184, missed measured ordered moments by 0.3 μB on average, and gave an order to 10 of 11 that really have none. Its competing phases and elements may have used any of our builds. Put on one zero, their energies agreed within 0.13 meV per atom in nine of ten, but about one magnetic run in fifty ended in another state."}, "notes": ["The moments are spins alone, and a site's is that within a sphere whose radius is about 0.4 of its atom's shortest bond.", "A label such as O1 counts that element's sites, in the structure's order.", "A U can give moments to a compound with one d electron that really has none, as it does the metal SrVO₃, and VO₂, whose ions really pair."], "caution": "Some of these results are doubtful; see the notes after them.", "values": {"magnetic_order": "antiferromagnetic", "kind_of_order_is_decided_in_this_method": false, "net_moment_μB_per_formula_unit": 0.0, "site_moments_μB": {"V": [0.73, -0.73], "O1": [0.12, -0.12]}, "list_of_orders": [{"order": "the ground state's order (spins opposed in none of the V–V pairs at 3.92 Å and all at 6.40 Å)", "energy_meV_per_magnetic_atom": -0.2}, {"order": "spins opposed in none of the V–V pairs at 3.92 Å and half at 6.40 Å", "energy_meV_per_magnetic_atom": -0.1}, {"order": "parallel spins", "energy_meV_per_magnetic_atom": 0}, {"order": "spins opposed in half of the V–V pairs at 3.92 Å and half at 6.40 Å", "energy_meV_per_magnetic_atom": 0.0}, {"order": "spins opposed in all of the V–V pairs at 3.92 Å and all at 6.40 Å", "energy_meV_per_magnetic_atom": 0.0}]}, "structure": {"origin_choice": 2, "cell": {"a": 8.98, "c": 7.837}, "sites": [["V", "4c", 0.25, 0.25, 0.1984], ["H", "16g", 0.0779, 0.7125, 0.0554], ["P", "8f", 0.5402, 0.4598, 0.25], ["O", "4c", 0.25, 0.25, 0.4931], ["O", "16g", 0.0732, 0.1238, 0.7423], ["O", "16g", 0.1141, 0.6138, 0.0874]], "relaxed_in": "r²SCAN+U (U = 1 eV on V)", "starting_structure": "a measured one from the Crystallography Open Database"}, "ground_state": {"method": "r²SCAN+U", "program": "dft", "energy_above_hull_meV_per_atom": 0}, "notes_on_the_results": {"notes": ["By their coarse meshes of k-points, the list's energies can be several meV off.", "The lowest orders that were compared lie within 1 meV per magnetic atom of each other, so in this method the crystal would order only below about 10 K, if at all, unless other pairs of spins couple more strongly.", "The magnetic order is undecided, since the lowest states are too close to rank with confidence. One of them has a net moment of 1.0 μB per formula unit, and the values are for another. Spins are parallel out to 3.92 Å, and opposed in all of the V–V pairs at 6.40 Å and in all at 7.07 Å. The spins form alternating (100) layers, 4.5 Å apart.", "This is the lowest state found from eight collinear starts. The list's distances and energies, per V, are from rougher runs with fewer k-points, on the structure relaxed from parallel spins. With the full k-points, and relaxed only where that promised a gain, this state lies 0.2 meV per V below parallel spins. Relaxing this order promised next to no gain, so its structure is the one to which the parallel start relaxed. In the rougher runs, an opposed order at 0.0 meV per V has a gap in r²SCAN+U that is 0.27 eV wider than parallel spins'. The list leaves out further states, from +0.1 up.", "The electrons with a U may settle in several states, and this is the lowest that a search found in this cell."]}}